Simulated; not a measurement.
{"formula": "Mn3Ru", "space_group": "Immm", "property": "magnetocrystalline anisotropy and orbital moments", "method": {"name": "r²SCAN with spin–orbit coupling, in the projected form, by second variation, summed by tetrahedra", "program": "dft", "known_error": "On 20 ferromagnetic metals in our tests, given their measured structures and orders, it had the measured easy direction for 16 and the anisotropy constant within a factor of two for 10, but another order can reverse its sign. r²SCAN has no unique form for spins that can tilt. On 60 random magnets with small cells, in the DFT code but with smearing, older PAW data and coarser k-meshes, the spin–orbit part in its multicollinear form, which we trust less, differed from the projected form's by a median of 21%, and had the other sign for 6. In the projected form, second variation came within 10% of self-consistent runs for 56 of the 58 of those that had both."}, "notes": ["The remaining notes are on the crystal's structure and ground state.", "A non-collinear magnetic order, of which none was calculated, may be lower.", "r²SCAN can give a metal moments that are too large, or that the real one lacks, and can choose the wrong order.", "r²SCAN's large moments on Mn made several metals' volumes over 5% too large in our tests."], "caution": "Some of these results are doubtful; see the notes after them.", "structure": {"cell": {"a": 3.307, "b": 4.086, "c": 16.338}, "sites": [["Mn", "2a", 0, 0, 0], ["Mn", "2c", 0.5, 0.5, 0], ["Mn", "4i", 0, 0, 0.2461], ["Mn", "4j", 0.5, 0, 0.1251], ["Ru", "4j", 0.5, 0, 0.3752]], "relaxed_in": "r²SCAN", "starting_structure": "a calculated one from the Alexandria database"}, "values": {"anisotropy_constant_MJ_per_m3": 0.43, "anisotropy_energy_meV_per_magnetic_atom": 0.05, "easy_axis": "a", "hard_axis": "b", "direction_is_clear_of_the_k_point_error": true, "orbital_moments_μB": {"spins along a": {"Mn2": 0.013, "Mn1": 0.017, "Mn3": 0.016, "Mn4": 0.013, "Ru": 0.001}, "spins along c": {"Mn2": 0.006, "Mn1": 0.014, "Mn3": 0.005, "Mn4": 0.02, "Ru": -0.011}}}, "ground_state": {"method": "r²SCAN", "program": "dft", "energy_above_hull_meV_per_atom": 6, "magnetic_order": "antiferromagnetic"}, "notes_on_the_results": {"notes": ["In the calculated order, spins are opposed in all of the Mn3–Mn4 pairs at 2.58 Å and in all of the Mn1–Mn2 pairs at 2.63 Å. An element's sites are numbered as they come in the structure. The real crystal's pattern can be another.", "Spin–orbit coupling is added to the collinear state by second variation. In r²SCAN the spin moments within atomic spheres are Mn2 ±3.64, Mn1 ±3.69, Mn3 ±3.61, Mn4 ±3.60, Ru ±0.32 μB. The magnetic atoms are taken to be those of Mn2, Mn1, Mn3 and Mn4.", "The easiest direction is a. Spins along c cost 0.050 meV per magnetic atom more, and along b, the hardest, 0.190. The barrier between the first two is K = 0.43 MJ/m³, to within about 0.14 from the k-points and how they are summed.", "In meV per magnetic atom, the energy along c less that along a is made of +0.083 from spin–orbit coupling in second variation with smearing, −0.032 from removing the smearing and −0.002 from the dipolar fields between the atoms (without a sample's shape). Half the change in each element's spin–orbit energy is Mn +0.082, Ru +0.004. That splits what two elements cause together equally between them, and would add up to the first part if second order were exact.", "Orbital moments are means over a site's atoms, projected on orthogonalised (Löwdin) atomic orbitals, in second variation, and positive where parallel to the atom's spin.", "The dipolar part is summed over the spin density of the run without spin–orbit coupling. It leaves out each atom's field on itself, taking an atom to be all the points that lie nearest to it.", "In its projected form, r²SCAN sees the spin density only along the direction that is being tested, so a tilt of the spins away from that direction has no exchange field.", "The finest k-mesh has 5,400 points. The directions' energies are summed on it by tetrahedra, which have no smearing but converge more slowly with the k-mesh. The density, the spin and orbital moments and the elements' shares have a Gaussian smearing of 0.1 eV. The PAW data and the cutoff, of 528 eV, are the defaults of the DFT code.", "The anisotropy is for 0 K, and includes the dipolar energy. We haven't tested the orbital moments against measurements. The anisotropy belongs to the distorted crystal, and can be quite different in space group I4/mmm, with which the relaxation began.", "The remaining notes are on the crystal's structure and ground state.", "The crystal's relaxation began in space group I4/mmm with 8 atoms in the primitive cell, and didn't keep that symmetry.", "The crystal lies 6 meV per atom above another structure of this formula, one from our own calculations in space group P4/mmm."]}, "run_times": {"this_property": ["r²SCAN single point (16 atoms, 200 k-points, spin-polarised): 56 s on 8 vCPUs (Intel Xeon).", "NumPy and SciPy, dipolar sum over the spin density: 10 s on 8 vCPUs (Intel Xeon).", "r²SCAN single point with force-theorem magnetic anisotropy, continued from the converged state, 2 runs (16 atoms, 200 k-points, spin-polarised): 12 min (1,600-point k-mesh for the non-self-consistent bands) and 30 min (5,400-point k-mesh for the non-self-consistent bands) on 8 vCPUs (Intel Xeon).", "Together these used 5.7 vCPU-hours."]}}